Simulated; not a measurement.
{"formula": "SmGaSb2", "space_group": "C222_1", "property": "Mössbauer parameters", "of": {"nucleus": "121Sb"}, "method": {"name": "r²SCAN+rVV10", "program": "our DFT code", "known_error": "In our tests its isomer shifts missed 16 measured ones by 0.5 mm/s on average, and its quadrupole couplings missed 83 measured ones of various elements, three of them Sb's, by 10% in the median."}, "notes": ["The parameters are for atoms at rest. Velocities are for the γ ray of 37.13 keV. The coupling is eQVzz, for the ground level's tabulated quadrupole moment Q of −543 mb (Stone, IAEA, INDC(NDS)-0833, 2021). A site's number counts its element's sites in the structure's order.", "The isomer shift is against InSb, from the density at the nucleus by a straight line that is fitted to the measured shifts of 16 sites. In our tests that line put InSb itself at +0.47 mm/s, and not at zero. How well it ranks similar crystals hasn't been tested. Any hyperfine field from the 4f moments of Sm is left out.", "Spin–orbit coupling is left out, which can move the gradients at and beside Sb. In our tests it moved some heavy elements' by next to nothing, and Bi's in Bi₂Se₃ by over half.", "The remaining notes are on the crystal's structure and ground state.", "Sm is calculated as trivalent, with its 4f electrons held in the core, so their moment and levels are left out. Its PAW file is pslibrary's, regenerated with an added f projector that was set by agreement with VASP.", "The ground state's values with spin–orbit coupling are our DFT code's without it, plus the changes that VASP finds in r²SCAN, since our DFT code can't add it with our PAW files that hold 4f electrons in the core."], "values": {"sites": {"Sb1": {"isomer_shift_mm_per_s": 0.73, "quadrupole_coupling_mm_per_s": 6.24, "Vzz_1e21_V_per_m2": -14.2, "asymmetry": 0.24, "Vzz_axis": "at 88° to its shortest bond (to Ga)"}, "Sb2": {"isomer_shift_mm_per_s": -1.02, "quadrupole_coupling_mm_per_s": 17.52, "Vzz_1e21_V_per_m2": -40.0, "asymmetry": 0.03, "Vzz_axis": "along b"}}, "mean_isomer_shift_mm_per_s": -0.15}, "structure": {"cell": {"a": 4.28, "b": 22.235, "c": 4.34}, "sites": [["Sm", "4b", 0, 0.1373, 0.25], ["Ga", "4a", 0.1522, 0, 0], ["Sb", "4b", 0, 0.4094, 0.25], ["Sb", "4b", 0, 0.7505, 0.25]], "relaxed_in": "r²SCAN+rVV10", "starting_structure": "a measured one from the Crystallography Open Database"}, "ground_state": {"method": "r²SCAN+rVV10", "program": "our DFT code", "energy_above_hull_meV_per_atom": 55, "magnetic_order_without_4f_moments": "none"}, "notes_on_the_results": {"notes": ["By Löwdin's projections, Sb1's valence shell holds 1.50 s and 3.61 p electrons, of which the p orbital along the axis of Vzz holds 1.31 electrons, and the two across it 1.15 each on average; Sb2's valence shell holds 1.65 s and 3.39 p electrons, of which the p orbital along the axis of Vzz holds 1.39 electrons, and the two across it 1.00 each on average. These counts move charge from anions to cations, so they compare only between sites with like neighbours, and to about 0.03 electron. In our tests such counts followed large changes of a gradient, but not always those of about 10%. In a few test crystals an s electron was worth about −19 mm/s of shift, and a p electron +1."]}, "run_times": {"this_property": ["Our DFT code, r²SCAN+rVV10 single point with electric field gradients, 2 runs (8 atoms): 23 s (900 k-points) and 40 s (1,980 k-points) on 16 vCPUs (AMD EPYC).", "Our DFT code, r²SCAN+rVV10 single point (8 atoms, 480 k-points): 20 s on 16 vCPUs (AMD EPYC).", "Together these used 22 vCPU-minutes."]}}